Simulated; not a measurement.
{"series": "Responses to fields and strains: Al0.67Sc0.33N with 4 X on cation sites and 4 Hf on cation sites, in a cell of 48 formula units, stress-free", "what_changes": "the element X", "about": "These values are gathered from the members' own records, and the series may have further members that aren't given here. A pair of members is compared in the methods that have both. The methods disagree on it if two put it in opposite orders, each by more than any stated margin, and it's otherwise too close to tell if one is within that margin. Signs are counted likewise. A percentage is null where the mean size is within the margin. Agreement between methods doesn't show that they're right.", "quantities": [{"quantity": "the wurtzite phase's static permittivity along c", "methods_and_checks": ["DFT, for one domain at 0 K, from structures that the learned potential PET-MAD proposed. Each functional has its own relaxations. Against measurements, the static permittivity of stress-free cells in r²SCAN+rVV10 had errors of −35 to +15% (9 values) in AlN and its alloys."], "members": [{"member": "Mg", "r²SCAN+rVV10": 15.83, "r²SCAN": 15.43, "HSE06": 15.6}, {"member": "Ca", "r²SCAN+rVV10": 15.88, "r²SCAN": 15.55, "PBEsol": 18.64, "LDA": 21.51, "HSE06": 15.66}, {"member": "Zn", "r²SCAN+rVV10": 15.92, "r²SCAN": 15.72, "PBEsol": 18.02, "LDA": 19.23, "HSE06": 15.7}], "agreement": {"margin": 0.05, "all methods": {"on_each_member's_sign": {"agree": 3, "disagree": 0}, "on_each_pair's_order": {"agree": 1, "disagree": 1, "too_close_to_tell": 1}}, "r²SCAN against r²SCAN+rVV10": {"on_each_member's_sign": {"agree": 3, "disagree": 0}, "on_each_pair's_order": {"agree": 1, "disagree": 0, "too_close_to_tell": 2}, "mean_difference": -0.31, "mean_absolute_difference_as_percent_of_the_mean_size": 2.0, "mean_absolute_difference_in_changes_between_members_as_percent_of_their_mean_size": 222.2}, "HSE06 against r²SCAN+rVV10": {"on_each_member's_sign": {"agree": 3, "disagree": 0}, "on_each_pair's_order": {"agree": 1, "disagree": 0, "too_close_to_tell": 2}, "mean_difference": -0.223, "mean_absolute_difference_as_percent_of_the_mean_size": 1.4, "mean_absolute_difference_in_changes_between_members_as_percent_of_their_mean_size": 11.1}, "PBEsol against r²SCAN+rVV10": {"on_each_member's_sign": {"agree": 2, "disagree": 0}, "on_each_pair's_order": {"agree": 0, "disagree": 0, "too_close_to_tell": 1}, "mean_difference": 2.43, "mean_absolute_difference_as_percent_of_the_mean_size": 15.3, "mean_absolute_difference_in_changes_between_members_as_percent_of_their_mean_size": null}, "LDA against r²SCAN+rVV10": {"on_each_member's_sign": {"agree": 2, "disagree": 0}, "on_each_pair's_order": {"agree": 0, "disagree": 0, "too_close_to_tell": 1}, "mean_difference": 4.47, "mean_absolute_difference_as_percent_of_the_mean_size": 28.1, "mean_absolute_difference_in_changes_between_members_as_percent_of_their_mean_size": null}}}, {"quantity": "the wurtzite phase's e33, in C/m²", "methods_and_checks": ["DFT, for one domain at 0 K, from structures that the learned potential PET-MAD proposed. Each functional has its own relaxations. Against measurements, the constants e of stress-free cells in r²SCAN+rVV10 had errors of −13 to +24% (14 values) in AlN and its alloys."], "members": [{"member": "Mg", "r²SCAN+rVV10": 3.44, "r²SCAN": 3.21, "HSE06": 3.41}, {"member": "Ca", "r²SCAN+rVV10": 3.22, "r²SCAN": 3.02, "PBEsol": 3.76, "LDA": 4.54, "HSE06": 3.19}, {"member": "Zn", "r²SCAN+rVV10": 3.17, "r²SCAN": 3.01, "PBEsol": 3.64, "LDA": 4.24, "HSE06": 3.17}], "agreement": {"margin": 0.015, "all methods": {"on_each_member's_sign": {"agree": 3, "disagree": 0}, "on_each_pair's_order": {"agree": 2, "disagree": 0, "too_close_to_tell": 1}}, "r²SCAN against r²SCAN+rVV10": {"on_each_member's_sign": {"agree": 3, "disagree": 0}, "on_each_pair's_order": {"agree": 2, "disagree": 0, "too_close_to_tell": 1}, "mean_difference": -0.197, "mean_absolute_difference_as_percent_of_the_mean_size": 6.0, "mean_absolute_difference_in_changes_between_members_as_percent_of_their_mean_size": 25.9}, "HSE06 against r²SCAN+rVV10": {"on_each_member's_sign": {"agree": 3, "disagree": 0}, "on_each_pair's_order": {"agree": 3, "disagree": 0}, "mean_difference": -0.02, "mean_absolute_difference_as_percent_of_the_mean_size": 0.6, "mean_absolute_difference_in_changes_between_members_as_percent_of_their_mean_size": 11.1}, "PBEsol against r²SCAN+rVV10": {"on_each_member's_sign": {"agree": 2, "disagree": 0}, "on_each_pair's_order": {"agree": 1, "disagree": 0}, "mean_difference": 0.505, "mean_absolute_difference_as_percent_of_the_mean_size": 15.8, "mean_absolute_difference_in_changes_between_members_as_percent_of_their_mean_size": 140.0}, "LDA against r²SCAN+rVV10": {"on_each_member's_sign": {"agree": 2, "disagree": 0}, "on_each_pair's_order": {"agree": 1, "disagree": 0}, "mean_difference": 1.2, "mean_absolute_difference_as_percent_of_the_mean_size": 37.4, "mean_absolute_difference_in_changes_between_members_as_percent_of_their_mean_size": 500.0}}}, {"quantity": "the wurtzite phase's d33 with its plane clamped, in pm/V", "methods_and_checks": ["DFT, for one domain at 0 K, from structures that the learned potential PET-MAD proposed. Each functional has its own relaxations. Against measurements, the constants d of stress-free cells in r²SCAN+rVV10 had errors of −22 to +28% (9 values) in AlN and its alloys."], "members": [{"member": "Mg", "r²SCAN+rVV10": 24.58, "r²SCAN": 21.55, "HSE06": 24.32}, {"member": "Ca", "note": "Its own record lists a doubt. The wurtzite phase's softest strain has a modulus of 49 GPa in r²SCAN+rVV10, 53 GPa in r²SCAN, 27 GPa in PBEsol, 12 GPa in LDA and 51 GPa in HSE06, so the constants d that involve it are uncertain.", "r²SCAN+rVV10": 21.6, "r²SCAN": 19.54, "PBEsol": 31.91, "LDA": 43.58, "HSE06": 21.49}, {"member": "Zn", "note": "Its own record lists a doubt. The wurtzite phase's softest strain has a modulus of 62 GPa in r²SCAN+rVV10, 66 GPa in r²SCAN, 36 GPa in PBEsol, 18 GPa in LDA and 63 GPa in HSE06, so the constants d that involve it are uncertain.", "r²SCAN+rVV10": 19.53, "r²SCAN": 17.85, "PBEsol": 27.89, "LDA": 36.42, "HSE06": 19.68}], "agreement": {"margin": 0.05, "all methods": {"on_each_member's_sign": {"agree": 3, "disagree": 0}, "on_each_pair's_order": {"agree": 3, "disagree": 0}}, "r²SCAN against r²SCAN+rVV10": {"on_each_member's_sign": {"agree": 3, "disagree": 0}, "on_each_pair's_order": {"agree": 3, "disagree": 0}, "mean_difference": -2.26, "mean_absolute_difference_as_percent_of_the_mean_size": 10.3, "mean_absolute_difference_in_changes_between_members_as_percent_of_their_mean_size": 26.7}, "HSE06 against r²SCAN+rVV10": {"on_each_member's_sign": {"agree": 3, "disagree": 0}, "on_each_pair's_order": {"agree": 3, "disagree": 0}, "mean_difference": -0.0733, "mean_absolute_difference_as_percent_of_the_mean_size": 0.8, "mean_absolute_difference_in_changes_between_members_as_percent_of_their_mean_size": 8.1}, "PBEsol against r²SCAN+rVV10": {"on_each_member's_sign": {"agree": 2, "disagree": 0}, "on_each_pair's_order": {"agree": 1, "disagree": 0}, "mean_difference": 9.33, "mean_absolute_difference_as_percent_of_the_mean_size": 45.4, "mean_absolute_difference_in_changes_between_members_as_percent_of_their_mean_size": 94.2}, "LDA against r²SCAN+rVV10": {"on_each_member's_sign": {"agree": 2, "disagree": 0}, "on_each_pair's_order": {"agree": 1, "disagree": 0}, "mean_difference": 19.4, "mean_absolute_difference_as_percent_of_the_mean_size": 94.5, "mean_absolute_difference_in_changes_between_members_as_percent_of_their_mean_size": 245.9}}}, {"quantity": "the wurtzite phase's thickness coupling kt², in %", "methods_and_checks": ["DFT, for one domain at 0 K, from structures that the learned potential PET-MAD proposed. Each functional has its own relaxations. Against measurements, the coupling of stress-free cells in r²SCAN+rVV10 had errors of −4 to +94% (7 values) in AlN and its alloys."], "members": [{"member": "Mg", "r²SCAN+rVV10": 37.6, "r²SCAN": 33.6, "HSE06": 37.5}, {"member": "Ca", "r²SCAN+rVV10": 33.1, "r²SCAN": 30.0, "PBEsol": 42.1, "LDA": 50.9, "HSE06": 33.1}, {"member": "Zn", "r²SCAN+rVV10": 30.5, "r²SCAN": 27.8, "PBEsol": 38.9, "LDA": 47.6, "HSE06": 31.0}], "agreement": {"margin": 0.15, "all methods": {"on_each_member's_sign": {"agree": 3, "disagree": 0}, "on_each_pair's_order": {"agree": 3, "disagree": 0}}, "r²SCAN against r²SCAN+rVV10": {"on_each_member's_sign": {"agree": 3, "disagree": 0}, "on_each_pair's_order": {"agree": 3, "disagree": 0}, "mean_difference": -3.27, "mean_absolute_difference_as_percent_of_the_mean_size": 9.7, "mean_absolute_difference_in_changes_between_members_as_percent_of_their_mean_size": 18.3}, "HSE06 against r²SCAN+rVV10": {"on_each_member's_sign": {"agree": 3, "disagree": 0}, "on_each_pair's_order": {"agree": 3, "disagree": 0}, "mean_difference": 0.133, "mean_absolute_difference_as_percent_of_the_mean_size": 0.6, "mean_absolute_difference_in_changes_between_members_as_percent_of_their_mean_size": 8.5}, "PBEsol against r²SCAN+rVV10": {"on_each_member's_sign": {"agree": 2, "disagree": 0}, "on_each_pair's_order": {"agree": 1, "disagree": 0}, "mean_difference": 8.7, "mean_absolute_difference_as_percent_of_the_mean_size": 27.4, "mean_absolute_difference_in_changes_between_members_as_percent_of_their_mean_size": 23.1}, "LDA against r²SCAN+rVV10": {"on_each_member's_sign": {"agree": 2, "disagree": 0}, "on_each_pair's_order": {"agree": 1, "disagree": 0}, "mean_difference": 17.4, "mean_absolute_difference_as_percent_of_the_mean_size": 54.9, "mean_absolute_difference_in_changes_between_members_as_percent_of_their_mean_size": 26.9}}}, {"quantity": "the wurtzite phase's C33, in GPa", "methods_and_checks": ["DFT, for one domain at 0 K, from structures that the learned potential PET-MAD proposed. Each functional has its own relaxations. Against measurements, the stiffness of stress-free cells in r²SCAN+rVV10 had errors of −16 to +14% (19 values) in AlN and its alloys."], "members": [{"member": "Mg", "r²SCAN+rVV10": 140.0, "r²SCAN": 149.0, "HSE06": 140.0}, {"member": "Ca", "r²SCAN+rVV10": 149.0, "r²SCAN": 155.0, "PBEsol": 118.0, "LDA": 104.0, "HSE06": 149.0}, {"member": "Zn", "r²SCAN+rVV10": 163.0, "r²SCAN": 168.0, "PBEsol": 130.0, "LDA": 116.0, "HSE06": 161.0}], "agreement": {"margin": 1.5, "all methods": {"on_each_member's_sign": {"agree": 3, "disagree": 0}, "on_each_pair's_order": {"agree": 3, "disagree": 0}}, "r²SCAN against r²SCAN+rVV10": {"on_each_member's_sign": {"agree": 3, "disagree": 0}, "on_each_pair's_order": {"agree": 3, "disagree": 0}, "mean_difference": 6.67, "mean_absolute_difference_as_percent_of_the_mean_size": 4.4, "mean_absolute_difference_in_changes_between_members_as_percent_of_their_mean_size": 17.4}, "HSE06 against r²SCAN+rVV10": {"on_each_member's_sign": {"agree": 3, "disagree": 0}, "on_each_pair's_order": {"agree": 3, "disagree": 0}, "mean_difference": -0.667, "mean_absolute_difference_as_percent_of_the_mean_size": 0.4, "mean_absolute_difference_in_changes_between_members_as_percent_of_their_mean_size": 8.7}, "PBEsol against r²SCAN+rVV10": {"on_each_member's_sign": {"agree": 2, "disagree": 0}, "on_each_pair's_order": {"agree": 1, "disagree": 0}, "mean_difference": -32.0, "mean_absolute_difference_as_percent_of_the_mean_size": 20.5, "mean_absolute_difference_in_changes_between_members_as_percent_of_their_mean_size": 14.3}, "LDA against r²SCAN+rVV10": {"on_each_member's_sign": {"agree": 2, "disagree": 0}, "on_each_pair's_order": {"agree": 1, "disagree": 0}, "mean_difference": -46.0, "mean_absolute_difference_as_percent_of_the_mean_size": 29.5, "mean_absolute_difference_in_changes_between_members_as_percent_of_their_mean_size": 14.3}}}]}